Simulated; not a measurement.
{"formula": "Sr3MgGe2", "space_group": "Ibam", "property": "surface energy and band edges", "of": {"face": "(1 2 1)", "termination": "Sr, with Sr at 0.98 Å beneath it as cut"}, "method": {"name": "r²SCAN on a slab, with HSE06 for the band edges that are marked so", "program": "dft", "known_error": "In our tests on ten faces, ionisation energies were on average 0.4 eV off in HSE06 and 0.8 in r²SCAN, and up to 1.1 and 1.7 too low (MgO), and seven faces' affinities 0.3 and 0.4 eV off on average, and up to 0.9 and 1.2; the surface energy is untested."}, "notes": ["The band edges are the crystal's own, and leave out the face's states in the gap.", "The cut isn't flat, but goes round some atoms.", "The slab is bare and stoichiometric. A learned potential (PET-OMat) chose its cut and starting positions, from which r²SCAN relaxed it, with its middle held. A reconstruction may have been missed."], "values": {"surface_energy_J_per_m2": 0.58, "ionisation_energy_eV": 2.15, "electron_affinity_eV": 1.45, "ionisation_energy_hse06_eV": 2.32, "electron_affinity_hse06_eV": 1.46, "gap_at_face_eV": 0.36, "empty_surface_states_below_conduction_bottom_eV": 0.34, "tensile_surface_stress_averaged_over_directions_N_per_m": 0.1, "outer_atoms_move_out_from_slab_middle_A": {"Sr": -0.43}}, "structure": {"cell": {"a": 7.493, "b": 14.792, "c": 6.805}, "sites": [["Sr", "4a", 0, 0, 0.25], ["Sr", "8j", 0.1779, 0.3161, 0], ["Mg", "4b", 0.5, 0, 0.25], ["Ge", "8j", 0.2195, 0.6097, 0]], "relaxed_in": "r²SCAN", "starting_structure": "a calculated one from the Alexandria database", "slab": {"atoms": 60, "thickness_A": 20.8, "surface_cell": {"a": 8.96, "b": 10.12, "gamma": 86.9}}}, "ground_state": {"method": "r²SCAN", "program": "dft", "energy_above_hull_meV_per_atom": 70, "magnetic_order": "none"}, "notes_on_the_results": {"notes": ["The cut breaks 8.8 Sr–Ge (3.15 to 3.59 Å) and 2.2 Mg–Ge (2.87 Å) bonds per nm², besides 12.1 Sr–Sr (3.40 to 4.07 Å), 2.2 Sr–Mg (3.47 Å) and 1.1 Mg–Mg (3.40 Å) contacts, for the two new faces together.", "Another cut of this face gives 0.51 J/m².", "The remaining notes are on the crystal's structure and ground state.", "At its size, the gap in r²SCAN is typically 20 to 40% too narrow, by our tests, and can be under half the real one."]}, "run_times": {"this_property": ["The learned potential PET-OMat, first guess at the structure, which DFT may not use (12 atoms): 9 s on 4 vCPUs (AMD EPYC).", "The learned potential PET-OMat, screening and relaxations of candidate slabs, 3 runs (at most 128 atoms): from 64 s (1 face) to 5.9 min (12 faces) on 16 vCPUs (AMD EPYC), summing to 8.6 min.", "r²SCAN relaxation in a fixed cell, 8 runs (cell with vacuum): from 14 s (24 atoms, 9 k-points, 4 steps) to 70 s (36 atoms, 9 k-points, 5 steps) on 16 vCPUs, summing to 6.1 min.", "r²SCAN single point, 6 runs: from 43 s (12 atoms, 100 k-points) to 1.9 min (24 atoms, 20 k-points, cell with vacuum) on 4 vCPUs (Intel Xeon), summing to 7.1 min.", "r²SCAN single point, 9 runs (cell with vacuum): from 10 s (36 atoms, 4 k-points) to 52 s (60 atoms, 12 k-points) on 16 vCPUs, summing to 3.4 min.", "r²SCAN single point with band energies, 4 runs (cell with vacuum): from 37 s (36 atoms, 20 k-points, bands at 16 k-points) to 3.2 min (60 atoms, 12 k-points, bands at 17 k-points) on 16 vCPUs, summing to 7.9 min.", "r²SCAN single point with band energies, 2 runs (12 atoms, 48 k-points, bands at 1 k-point): 12 to 31 s each on 4 vCPUs (Intel Xeon).", "HSE06 single point with band energies (12 atoms, 48 k-points, bands at 6 k-points): 54 s on 16 vCPUs (Intel Xeon).", "HSE06 single point, 4 runs (cell with vacuum): from 37 s (24 atoms, 9 k-points) to 76 s (36 atoms, 4 k-points) on 16 vCPUs, summing to 3.4 min.", "Together these used 8.6 vCPU-hours.", "These runs were for 4 cuts of its faces together."]}}